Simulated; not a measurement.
{"property": "binding of a point defect to a dislocation", "host": "GaAs", "host_structure": "zinc-blende", "dislocation": "90° Shockley partial", "burgers_vector": "1/6⟨112⟩, 2.31 Å long", "line": "⟨110⟩", "glide_plane": "{111}", "core": "As core", "form": "glide set, with the double-period reconstruction", "defect": "Fe in place of Ga", "series": ["Substitutes for Ga, and its vacancy, at the 90° Shockley partial (As core; double period) in GaAs, by defect", "Fe in place of Ga at the dislocations of GaAs, by dislocation"], "definition": "The defect's energy in the perfect crystal less that at its best place found at the core, each over the same cell without it, so that a positive value means attraction. The defect is defined by the atoms added and removed, and may take any shape. The main value has the Fermi level at the middle of each method's own gap, and on each side the charge that HSE06 makes stable there, among those found. The cores' own bands keep their filling.", "cell": "A periodic cell of 576 atoms, 16.0 Å long along the line, has two straight dislocations of opposite sign, joined by a ribbon of intrinsic stacking fault. Each lies 20 Å from the nearest other, and the cell was strained to cancel its mean stress, except along the line. The two cores are chemically unlike, and can carry opposite charges, which shifts each one's electrostatic potential. One dislocation takes the defect.", "method": "Plane-wave PAW DFT in our DFT code, at 0 K, with no vibrations or spin–orbit coupling. Every run has a cutoff of 330 eV (the middle of its fade, and below the program's default for many elements), with our DFT code's larger frozen core for As, and Gaussian smearing of 0.01 eV. r²SCAN relaxed the structures, at its own lattice. The values in HSE06 and a dielectric-dependent r²SCAN hybrid (8.6% exact exchange, which is 1/ε∞ in r²SCAN) are single points on those. Each supercell's energy follows our DFT code's search for lower electronic states, magnetic ones included. The reference is a perfect supercell of 576 atoms with the same length along the line. Forces are under 0.02 eV/Å, at the k-point (¼, ¼, ¼). Charged cells have Kumagai and Oba's correction, with r²SCAN's static permittivity (a mean of 13.7), and the two cells are aligned by the potential at the atoms farthest from the cores. A charge counts only where our own test finds its carriers bound to the defect, and not spread through the cell or along a core. A carrier that only a hybrid's own relaxation would trap is missed.", "search": "At the core the learned potential PET-OMat made 65 relaxations, from unlike sites and from random leaps. At each charge of the main search another learned potential relaxed 45 starts. DFT relaxed 19 structures: the lowest of those and some sites picked for their strain or bonding, and at other charges its own lowest and some with a bond opened. The perfect crystal was searched likewise, with 4 in DFT.", "known_errors": "This kind of calculation missed its small check against measurements. In Si, r²SCAN binds neutral O 44% and neutral B 90% more strongly than measured, and neutral Au 53% more weakly, though measurements average over sites. A weaker check of sites, mostly against images of nitride alloys, passed with 9 of 10: in eight cases in GaN, AlN and diamond (four from one experiment) r²SCAN puts the solute on the observed side of the core, as its size alone would, and in GaN it picks the dislocation that gathers more Al, but not the one that gathers more Mg. Binding energies in other hosts, and the charge levels, are unchecked. In 15 repeats, a cell with 1.8 times the atoms changed r²SCAN's binding by 0.025 eV (3%) on average, and by up to 0.08 eV (20%) for a charged dopant in GaAs. In 5, a longer line changed it by 0.016 eV (1%) on average. In 29 random cases, two searches from different seeds, one twice as wide and neither with exchanges of atoms, gave main values within 0.05 eV in 25. For a vacancy and an interstitial in SiC they differed by 0.6 and 0.7 eV (19 and 66%). In 6 cases the energy at some charge differed by over 0.1 eV, so the other charges and the levels are less sure. On 67 bindings in 14 semiconductors, r²SCAN in VASP differed by 0.024 eV (2%) on average, and at most by 0.18 eV (43%), for Cu in InP. That leaves out five in which VASP ended in another spin state, and those in which it gave no value. In 58 tests of r²SCAN, PBEsol and RPBE on small cells, these settings gave forces within 0.5% of those at 600 eV with the default cores.", "doubts": ["A charged defect's binding here includes the electrostatic potential of a charged line, which depends on the distance to the other core, and in a real crystal on its screening."], "charge": {"at_the_core": -1, "in_the_perfect_crystal": -1}, "binding_energy_eV": {"r²SCAN": 0.75, "HSE06": 0.76, "dielectric-dependent r²SCAN hybrid": 0.77}, "agreement": "All find attraction. They span 0.02 eV, or 3% of their mean size.", "by_charge": {"+1": {"r²SCAN at the core": "leaves holes in a band", "r²SCAN in the perfect crystal": "leaves holes in a band"}, "0": {"r²SCAN at the core": "4 As at 2.38–2.40 Å, 5.0 μB, and metastable, as freeing carriers to a band gains 0.23 eV", "r²SCAN in the perfect crystal": "4 As at 2.43 Å, 5.0 μB"}, "−1": {"r²SCAN at the core": "4 As at 2.45–2.46 Å, 4.0 μB", "r²SCAN in the perfect crystal": "4 As at 2.42 Å, 4.0 μB", "binding_eV": {"r²SCAN": 0.75, "HSE06": 0.76}}, "−2": {"r²SCAN at the core": "4 As at 2.35–2.46 Å, 3.0 μB, but not stable while the clean core is neutral, so the core itself may hold these carriers", "r²SCAN in the perfect crystal": "4 As at 2.37 Å, 3.0 μB, and metastable, as freeing carriers to a band gains 0.41 eV"}, "−3": {"r²SCAN at the core": "4 As at 2.41–2.63 Å, 4.0 μB, but not stable while the clean core is neutral, so the core itself may hold these carriers", "r²SCAN in the perfect crystal": "not calculated"}}, "charge_levels": {"about": "Transitions between the charges that count, in eV above the perfect crystal's valence edge, so with no shallow, hydrogen-like ones. HSE06 has only the charges that r²SCAN makes stable in or near its gap, at the core or in the crystal. The core's are given only within the window in which the clean core stays neutral, as judged by the clean array's bands and by opening a bond to trap two carriers. Here it's narrowed by a deeper trap, which separate runs found by relaxing a guest's charged form without the guest.", "r²SCAN": {"crystal's_gap": 0.96, "in_the_perfect_crystal": {"0/−1": 0.48}, "window": [0.2, 0.51], "at_the_core": "none found", "binding_eV_with_the_Fermi_level_at_the_window's_ends": [0.46, 0.75]}, "HSE06": {"crystal's_gap": 1.36, "in_the_perfect_crystal": {"0/−1": 0.36}, "window": [0.25, 0.78], "at_the_core": "none found", "binding_eV_with_the_Fermi_level_at_the_window's_ends": [0.65, 0.76]}}, "by_place": {"about": "r²SCAN's binding at each unlike place that it relaxed, with the charge 0 there and in the perfect crystal. It leaves out 4 where the defect didn't hold that charge or the other dislocation changed, which may be lower.", "columns": ["x from the core's middle (Å)", "y", "the clean site's volume (% over the crystal's)", "nearest atoms", "binding (eV)"], "rows": [[-2.1, -6.3, -3.8, "4 As at 2.38–2.40 Å", 0.03], [-11.3, -9.4, 0.1, "4 As at 2.43 Å", 0.01, "between the dislocations"]]}, "structures_in_r²SCAN": {"about": "Of the main states. Atoms are given in Å from the guest, with z along the line, and at the core y normal to {111}. The crystal's nearest neighbours are 2.45 Å apart. A Löwdin charge depends on its basis, and suits only a comparison of the two places.", "clean_core": {"period_ang": 8.02, "in_8.02_ang_of_line": {"rings_of_3_4_5_or_7_atoms": {"5": 4, "7": 8}, "atoms_without_their_four_usual_neighbours": {"As bonded to 1 As and 3 Ga": 4}}, "shortest_and_longest_bonds_ang": {"Ga–As": [2.39, 2.58], "As–As": [2.51, 2.51]}, "least_and_greatest_bond_angle_deg": [94, 133]}, "at_the_core": {"ang_from_the_core's_middle": 0.7, "side": "away from the extra half-plane (stretched)", "clean_site's_Voronoi_volume_percent_over_the_crystal's": 3.0, "clean_site's_neighbours": {"As": 4}, "electron's_potential_energy_at_the_clean_site_over_the_far_atoms'_eV": -0.47, "nearest_atoms": "4 As at 2.45–2.46 Å", "ang_off_its_site": 0.13, "host_atoms_that_moved_over_0.3_bonds": 0, "Lowdin_charge_e": 0.95, "moment_added_to_the_cell_muB": 4.0, "guest's_Hirshfeld_moment_muB": 3.33, "charge_correction_eV": 0.05, "atoms": ["Fe 0.00 0.00 0.00", "As 1.28 -1.03 -1.81", "As 0.05 -1.06 2.21", "As -2.17 -0.97 -0.61", "As 0.71 2.31 -0.47", "Ga -0.45 3.13 1.52", "Ga -3.37 -0.09 1.32", "As 3.62 -1.06 -0.84", "Ga 0.58 -3.45 1.70", "As -2.88 2.35 1.45", "Ga -0.44 3.17 -2.46", "As -2.23 -1.08 3.24", "Ga -3.14 -0.07 -2.62", "Ga 1.46 -0.05 3.90", "Ga 0.80 -3.42 -2.35", "Ga -2.62 -3.38 -0.55", "Ga 1.48 -0.03 -4.09", "As 0.85 2.36 3.58"]}, "in_the_perfect_crystal": {"nearest_atoms": "4 As at 2.42 Å", "ang_off_its_site": 0.0, "host_atoms_that_moved_over_0.3_bonds": 0, "Lowdin_charge_e": 0.96, "moment_added_to_the_cell_muB": 4.0, "guest's_Hirshfeld_moment_muB": 3.33, "charge_correction_eV": 0.05, "atoms": ["Fe 0.00 0.00 0.00", "As 1.15 -0.81 1.97", "As -0.01 2.42 0.00", "As -2.29 -0.80 0.00", "As 1.15 -0.81 -1.97", "Ga 0.02 -0.02 3.98", "Ga -2.32 -3.24 0.00", "Ga 2.28 3.26 0.00", "Ga 0.03 -0.02 -3.98", "Ga -3.47 -0.02 1.97", "Ga -1.14 3.28 1.97", "Ga -3.47 -0.02 -1.98", "Ga -1.14 3.28 -1.98", "Ga 3.45 -0.02 2.01", "Ga 1.17 -3.25 2.01", "Ga 3.45 -0.02 -2.02", "Ga 1.17 -3.24 -2.02"]}}, "run_times": ["r²SCAN relaxation of the host alone in the dipole's cell, with a search for lower electronic states, in our DFT code (576 atoms): 49 s on one H100.", "a search of a defect's sites and shapes, with the learned potential PET-OMat, 2 runs (576 atoms): 202 to 354 s each on 16 vCPUs (AMD EPYC).", "r²SCAN relaxation of the defect in the dipole's cell, with a search for lower electronic states, in our DFT code, 11 runs (576 atoms): 110 to 198 s each on one H100.", "r²SCAN relaxation of the defect in the dipole's cell, with a search for lower electronic states, in our DFT code, 8 runs (576 atoms): 110 to 328 s each on one H200.", "relaxations with a learned potential, and not DFT, 9 runs (576 atoms): 3 to 10 s each on one shared H100.", "r²SCAN relaxation of the host after the guest has left, in the dipole's cell, with a search for lower electronic states, in our DFT code (576 atoms): 68 s on one H200.", "HSE06 single point of the defect in the dipole's cell, with a search for lower electronic states, in our DFT code, 4 runs (576 atoms): 268 to 897 s each on one H200.", "HSE06 single point of the host alone in the dipole's cell, with a search for lower electronic states, in our DFT code (576 atoms): 87 s on one H200.", "r²SCAN relaxation of carriers that the clean core traps, in the dipole's cell, with a search for lower electronic states, in our DFT code, 2 runs (576 atoms): 57 to 72 s each on one H200.", "HSE06 single point of carriers that the clean core traps, in the dipole's cell, with a search for lower electronic states, in our DFT code (576 atoms): 92 s on one H200.", "dielectric-dependent r²SCAN hybrid single point of the defect in the dipole's cell, with a search for lower electronic states, in our DFT code (576 atoms): 473 s on one H200.", "dielectric-dependent r²SCAN hybrid single point of the host alone in the dipole's cell, with a search for lower electronic states, in our DFT code (576 atoms): 120 s on one H200.", "r²SCAN relaxation of the host alone in the perfect supercell, with a search for lower electronic states, in our DFT code (576 atoms): 41 s on one H100.", "r²SCAN relaxation of the defect in the perfect supercell, with a search for lower electronic states, in our DFT code, 3 runs (576 atoms): 116 to 162 s each on one H200.", "r²SCAN relaxation of the defect in the perfect supercell, with a search for lower electronic states, in our DFT code (576 atoms): 129 s on one H100.", "HSE06 single point of the defect in the perfect supercell, with a search for lower electronic states, in our DFT code, 2 runs (576 atoms): 608 to 630 s each on one H200.", "HSE06 single point of the host alone in the perfect supercell, with a search for lower electronic states, in our DFT code (576 atoms): 87 s on one H200.", "dielectric-dependent r²SCAN hybrid single point of the defect in the perfect supercell, with a search for lower electronic states, in our DFT code (576 atoms): 501 s on one H200.", "dielectric-dependent r²SCAN hybrid single point of the host alone in the perfect supercell, with a search for lower electronic states, in our DFT code (576 atoms): 114 s on one H200."]}